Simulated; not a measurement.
{"formula": "Cs2Li2TiTe4", "space_group": "C222", "property": "band gap under pressure", "method": {"name": "r²SCAN+rVV10, from cells of slightly less and more volume with the shape and atoms relaxed, at 0 K", "program": "dft", "known_error": "In our tests of r²SCAN on nine mostly stiff crystals without moments, the gap's dE/d ln V was on average 1.0 eV from the measured one and its dE/dP 7 meV per GPa, though a soft crystal's error per GPa can be many times that."}, "notes": ["The slopes leave out spin–orbit coupling, which can change them.", "The remaining notes are on the crystal's structure and ground state.", "The gap in r²SCAN+rVV10 is typically 20 to 30% too narrow, by our tests."], "values": {"gap_slope_with_pressure_meV_per_GPa": -93.5, "gap_slope_with_log_volume_eV": 1.52, "least_direct_gap_slope_with_log_volume_eV": 1.21, "hydrostatic_bulk_modulus_GPa": 16.2}, "structure": {"cell": {"a": 6.633, "b": 14.724, "c": 6.613}, "sites": [["Cs", "4k", 0.25, 0.25, 0.2655], ["Li", "2a", 0, 0, 0], ["Li", "2c", 0.5, 0, 0.5], ["Ti", "2b", 0, 0.5, 0], ["Te", "8l", 0.2311, 0.4, 0.7706]], "relaxed_in": "r²SCAN+rVV10", "starting_structure": "a calculated one, made by putting other elements into a structure from the Materials Project or the Crystallography Open Database and relaxing it with the learned potential PET-OMat"}, "ground_state": {"method": "r²SCAN+rVV10", "program": "dft", "energy_above_hull_meV_per_atom": 0, "band_gap_eV": 1.43, "band_gap_with_spin_orbit_eV": 1.4, "magnetic_order": "none"}, "notes_on_the_results": {"notes": ["With 2% less and more volume (steps of 0.02 in ln V), and the shape and atoms relaxed, the pressure changes by +0.34 and −0.31 GPa, which is a bulk modulus of 16.2 GPa. Each 1% of volume changes a by 0.32%, b by 0.39% and c by 0.29%.", "The r²SCAN+rVV10 gap changes by −31 meV when squeezed and by +30 meV when stretched, so dE/d ln V is 1.52 eV and dE/dP is −93.5 meV per GPa.", "The least direct gap changes by −25 meV when squeezed and by +24 meV when stretched, so its dE/d ln V is 1.21 eV and its dE/dP is −74.6 meV per GPa."]}, "run_times": {"this_property": ["r²SCAN+rVV10 relaxation in a fixed cell, 6 runs (9 atoms, 128 k-points): from 8 s (3 steps) to 33 s (4 steps) on 16 vCPUs, summing to 1.7 min.", "r²SCAN+rVV10 single point with band energies, 3 runs (9 atoms, 36 k-points): from 20 s (bands at 29 k-points) to 29 s (bands at 39 k-points) on 4 vCPUs (Intel Xeon), summing to 72 s.", "Together these used 32 vCPU-minutes."]}}